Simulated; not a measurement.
{"formula": "GeSiS4", "space_group": "I-4", "property": "point defect", "of": {"defect": "P on Si's site"}, "method": {"name": "HSE06 supercell at one k-point, with the atoms held where r²SCAN left them after a search in PBEsol, and corrected for its size", "program": "VASP 6.6.1, with our DFT code for the band gap and the permittivities, and pydefect 0.10.1 for the correction", "known_error": "Twenty donors' levels were 0.13 eV from measured ones on average, but the eight deeper than 0.1 eV were 0.3 off and the worst 1.2."}, "notes": ["Charges from +1 to −1 were calculated, in a supercell of 48 atoms whose images lie 11.2 Å apart. There, at one mean-value k-point, away from Γ, VASP relaxed eight defect structures with PBEsol, and then, with r²SCAN, the best at each charge that the defect held. A relaxation stops, often at its first step in the second functional, once it is predicted to gain under 4 meV more in the first or 8 meV in the second, and that gain is counted. One that runs out of steps may have up to 50 meV left. The size correction (after Kumagai and Oba) uses a static permittivity of 7.2 to 8.6 by axis.", "Only the nearest neighbours are listed, so longer bonds may be left out.", "The remaining notes are on the crystal's structure and ground state.", "The gap in r²SCAN is typically 20 to 30% too narrow, by our tests."], "caution": "Some of these results are doubtful; see the notes after them.", "structure": {"cell": {"a": 5.616, "c": 8.853}, "sites": [["Ge", "2a", 0, 0, 0], ["Si", "2c", 0, 0.5, 0.25], ["S", "8g", 0.223, 0.2591, 0.1288]], "relaxed_in": "r²SCAN", "starting_structure": "a calculated one from the Alexandria database"}, "values": {"host_band_gap_eV": 3.58, "stable_charges": [1, -1], "transition_levels": [{"charges": "+1/-1", "above_valence_band_eV": 2.67, "below_conduction_band_eV": 0.91}]}, "ground_state": {"method": "r²SCAN", "program": "our DFT code", "energy_above_hull_meV_per_atom": 9, "magnetic_order": "none"}, "notes_on_the_results": {"notes": ["VASP then ran HSE06 on three of the defect's structures and on the perfect cell, with the atoms held. Those are the states that were stable in r²SCAN or might become so, and the hybrid hasn't tested any other charge. The valence-band top is the perfect cell's highest level, moved by r²SCAN's step from its k-point to the true top, and the gap of 3.6 eV is HSE06's by our DFT code.", "As the Fermi level rises through the gap, the defect's charge goes from +1 to −1. (+1/−1) lies 2.67 eV above the valence-band top and 0.91 eV below the conduction-band bottom. It takes more than one electron at once (negative U), and there the charge 0 lies 0.11 eV higher.", "Counting from the valence-band top, the study from r²SCAN's energies, in the same gap, has (+1/−1) at 2.63 eV.", "At a charge of +1, it has 4 S at 2.06 Å, where Si had 4 S at 2.13 Å. At a charge of −1, it has 4 S at 1.91 to 2.13 Å, where Si had 4 S at 2.13 Å, and lies 0.4 Å off the site, and one S atom has moved 0.8 Å off its site.", "HSE06 often makes so wide a gap too narrow, by a few tenths of an eV or, in the widest, by over 2 eV, so levels may lie further from one edge or both than is given, and one just inside the true gap may be missed."]}, "run_times": {"this_property": ["Our DFT code, r²SCAN single point (6 atoms, 4×4×4 k-mesh): 13 s on 4 vCPUs (AMD EPYC 7571).", "Our DFT code, HSE06 single point with band energies (6 atoms, 4×4×4 k-mesh, bands at 2 k-points): 17 s on 16 vCPUs (AMD EPYC).", "Our DFT code, r²SCAN single point with band energies (6 atoms, 5×5×5 k-mesh, bands at 4 k-points): 7 s on 4 vCPUs (AMD EPYC).", "Our DFT code, r²SCAN DFPT Γ-point phonons, permittivity and Born charges with their ground state (6 atoms, 4×4×4 k-mesh, further k-points of its own for the field's response): 29 s on 4 vCPUs (Intel Xeon Platinum 8488C).", "pydefect, finite-size charge corrections, 9 runs: 2 s each on 4 vCPUs, summing to 18 s.", "Its runs, timed or not, include those on the perfect crystal, and the semilocal search for the defect's structures."]}}